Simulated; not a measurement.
{"subject": "Diffusion of Cu in place of Ru, with one Ru vacancy, along the Σ5 (210)[001] symmetric tilt boundary of RuAl (CsCl type)", "series": ["Vacancies, alone or with a guest, diffusing along the Σ5 (210)[001] symmetric tilt boundary of RuAl (CsCl type), in which the moving element changes", "Diffusion of Cu in place of Ru, with one Ru vacancy, along grain boundaries of RuAl (CsCl type), in which the boundary changes"], "method": "Plane-wave PAW r²SCAN, at a cutoff of 450 eV, with no spin–orbit coupling, zero-point energy, tunnelling or entropy. The periodic cell has 204 sites and one defect, 8.9 Å from its images. Its size is fixed, as are the atoms at its second boundary, 11.6 Å away. The perfect crystal's cell has 128 sites, and meshes that are about as dense. The perfect crystal's lowest form was also relaxed in r²SCAN in a cell of 432 sites. That changes its lowest energy by -0.15 eV in r²SCAN, and the segregation energies count from there. PBEsol and RPBE take r²SCAN's change. The perfect crystal's barriers are still the smaller cell's. A learned potential proposed the defect's forms and the hops between them, some of several atoms at once, within about 4.5 Å of the boundary. An optimiser of ours then relaxed on r²SCAN's forces the forms that might be lowest, and the forms and saddles of the lowest routes, aiming at 0.03 eV/Å, on 3 k-points and with a Gaussian smearing of 0.25 eV. Those runs had no spin. It passed by those of the host's hops that the potential, corrected by the case's DFT results, put about 0.3 eV or more under their route's top. Hops in which atoms pass from site to site in a ring round the cell, or that take an antisite about half its width from the rest of the defect, were left out. Each relaxed hop was traced from end to end, in steps that move no atom by more than about 1 Å, so a short one may have no points but its ends and its top. No frequencies were calculated. Each energy is a single point on 20 k-points, with a search for lower electronic states, extrapolated from a smearing of 0.15 eV. There the program solves a few k-points and interpolates to the rest, and the search's trials take a coarser mesh. The other methods are such single points on r²SCAN's deciding structures, on 20 k-points, scaled to their own volume of RuAl: PBEsol (360 eV, lengths × 0.9975) and RPBE (360 eV, lengths × 1.0131). Lengths, charges and moments are r²SCAN's. A route is a chain of hops that carries Cu on without end, at least partly along the named direction, and its migration barrier is its highest point over that defect's lowest form. A guest and its vacancy or extra atom travel together, within about half the cell's width, so routes on which they part are left out. Of the host's atoms only Ru was sent from site to site, so forms and routes with antisites weren't sought, though any that turned up count. They could raise or lower the barrier. Each migration barrier counts from the lowest state in its own cell, so where the boundary binds the mover it can have a higher one than the crystal and still carry more.", "known_errors": "In random cases without a gap, a second search, twice as hard and on another potential, changed the easiest direction's value by 0.03 eV on average (2% of the mean value), and by over 0.1 eV in 4 of 32, and the other direction's by 0.02 eV on average (1% of the mean value), and by over 0.1 eV in 3 of 32. In tests, mostly of metals' grain boundaries, a new search in a cell of about twice the area changed the easiest direction's value by 0.15 eV on average (8% of the mean value), and by over 0.1 eV in 7 of 12, and the other direction's by 0.13 eV on average (6% of the mean value), and by over 0.1 eV in 3 of 11. One ordered boundary or interface at 0 K isn't a real one, which is more disordered and has many routes. ", "lab_check": "Too few measurements could be compared to pass or fail our migration barriers in conducting compounds. The mean error of r²SCAN was 1.56 eV for 3 loosely measured activation energies of guests in films of TiN (205% of their size, with all of ours too high). Such measurements disagree widely, and a film may have open gaps between its grains.", "clean_boundary": {"method": "r²SCAN", "crystal": "CsCl type", "sigma": 5, "disorientation_deg": 36.87, "energy_J_m2": 1.198, "excess_volume_A": 0.22, "work_of_separation_J_m2": 3.83, "roomiest_hole_radius_A": 2.08, "roomiest_hole_radius_in_the_bulk_A": 1.67, "repeat_in_coincidence_cells": 2, "found_by": "A search of 1,671 trials on interatomic potentials, ranked by the learned PET-MAD, varied the grains' slide, the boundary's number of atoms and its repeat, at the crystal's composition. r²SCAN relaxed the lowest candidates, and this is the lowest of those that ended soundly, or the simplest that ties with it."}, "doubts": ["Some of these results are doubtful; see the notes after them."], "in_the_perfect_crystal": [{"defect": "Cu in place of Ru, with one Ru vacancy", "searched": {"PET-MAD": {"starts": 20, "forms": 6, "paths": 9}, "r²SCAN": {"forms": 6, "paths": 5}}, "forms": [{"form": "A", "Cu": {"neighbours_A": {"Al": [2.61, 2.61, 2.61, 2.61, 2.68, 2.68, 2.68, 2.68], "Ru": [2.89, 2.9, 2.9, 2.9, 2.9]}, "next_atom_beyond_those_A": 4.17, "Voronoi_volume_A3": 14.0, "from_the_nearest_Ru_site_A": 0.07, "Bader_charge_e": -0.76}, "emptiest_Ru_site_before_it_was_emptied": {"neighbours_A": {"Al": [2.58, 2.58, 2.58, 2.58, 2.58, 2.58, 2.58, 2.58], "Ru": [2.98, 2.98, 2.98, 2.98, 2.98, 2.98]}, "next_atom_beyond_those_A": 4.22, "Voronoi_volume_A3": 13.3}, "nearest_atom_to_that_site_now_A": 2.6, "Cu_to_that_A": 3.05, "over_the_lowest_form_eV": {"r²SCAN": 0.0}}, {"form": "B", "Cu": {"neighbours_A": {"Al": [2.64, 2.64, 2.64, 2.64, 2.64, 2.64, 2.64, 2.64], "Ru": [2.93, 2.93, 2.93, 2.93, 2.93, 2.93]}, "next_atom_beyond_those_A": 4.22, "Voronoi_volume_A3": 13.7, "from_the_nearest_Ru_site_A": 0.0, "Bader_charge_e": -0.67}, "emptiest_Ru_site_before_it_was_emptied": {"neighbours_A": {"Al": [2.58, 2.58, 2.58, 2.58, 2.58, 2.58, 2.58, 2.58], "Ru": [2.98, 2.98, 2.98, 2.98, 2.98, 2.98]}, "next_atom_beyond_those_A": 4.22, "Voronoi_volume_A3": 13.3}, "nearest_atom_to_that_site_now_A": 2.58, "Cu_to_that_A": 5.97, "over_the_lowest_form_eV": {"r²SCAN": 0.04}}, {"form": "C", "Cu": {"neighbours_A": {"Al": [2.64, 2.64, 2.64, 2.64, 2.64, 2.64, 2.64, 2.64], "Ru": [2.92, 2.93, 2.93, 2.93, 2.93, 2.93]}, "next_atom_beyond_those_A": 4.22, "Voronoi_volume_A3": 13.7, "from_the_nearest_Ru_site_A": 0.0, "Bader_charge_e": -0.71}, "emptiest_Ru_site_before_it_was_emptied": {"neighbours_A": {"Al": [2.58, 2.58, 2.58, 2.58, 2.58, 2.58, 2.58, 2.58], "Ru": [2.98, 2.98, 2.98, 2.98, 2.98, 2.98]}, "next_atom_beyond_those_A": 4.22, "Voronoi_volume_A3": 13.3}, "nearest_atom_to_that_site_now_A": 2.61, "Cu_to_that_A": 7.31, "over_the_lowest_form_eV": {"r²SCAN": 0.07}}, {"form": "D", "Cu": {"neighbours_A": {"Al": [2.63, 2.63, 2.64, 2.64, 2.64, 2.64, 2.64, 2.64], "Ru": [2.91, 2.91, 2.93, 2.94, 2.94, 2.94]}, "next_atom_beyond_those_A": 4.21, "Voronoi_volume_A3": 13.7, "from_the_nearest_Ru_site_A": 0.01, "Bader_charge_e": -0.7}, "emptiest_Ru_site_before_it_was_emptied": {"neighbours_A": {"Al": [2.58, 2.58, 2.58, 2.58, 2.58, 2.58, 2.58, 2.58], "Ru": [2.98, 2.98, 2.98, 2.98, 2.98, 2.98]}, "next_atom_beyond_those_A": 4.22, "Voronoi_volume_A3": 13.3}, "nearest_atom_to_that_site_now_A": 2.58, "Cu_to_that_A": 4.21, "over_the_lowest_form_eV": {"r²SCAN": 0.08}}], "main_hops": [{"hop": 1, "between_forms": ["A", "A"], "atoms_that_move_A": [["Cu", 3.12]], "Cu_at_the_top": {"neighbours_A": {"Al": [2.37, 2.37, 2.37, 2.37]}, "next_atom_beyond_those_A": 3.28, "Voronoi_volume_A3": 17.9, "Bader_charge_e": -0.85}, "top_over_its_two_ends_eV": {"r²SCAN": [1.79, 1.79]}, "top_over_the_lowest_form_eV": {"r²SCAN": 1.79}}, {"hop": 2, "between_forms": ["one that isn't listed", "D"], "atoms_that_move_A": [["Ru", 2.99]], "Ru_at_the_top": {"neighbours_A": {"Al": [2.38, 2.38, 2.38, 2.38]}, "next_atom_beyond_those_A": 3.29, "Voronoi_volume_A3": 17.6, "Bader_charge_e": -1.58}, "top_over_the_lowest_form_eV": {"r²SCAN": 2.25}}, {"hop": 3, "between_forms": ["A", "D"], "atoms_that_move_A": [["Ru", 2.94]], "Ru_at_the_top": {"neighbours_A": {"Al": [2.37, 2.37, 2.39, 2.39]}, "next_atom_beyond_those_A": 3.24, "Voronoi_volume_A3": 17.7, "Bader_charge_e": -1.61}, "top_over_its_two_ends_eV": {"r²SCAN": [2.27, 2.19]}, "top_over_the_lowest_form_eV": {"r²SCAN": 2.27}}], "lowest_route_in_any_direction": {"hops_in_a_repeat": 7, "repeat_A": 2.98, "highest_hop": 3, "migration_barrier_eV": {"r²SCAN": 2.27, "PBEsol": 2.35, "RPBE": 2.11}}}], "at_the_boundary": [{"defect": "Cu in place of Ru, with one Ru vacancy", "searched": {"PET-MAD": {"starts": 205, "forms": 199, "paths": 585}, "r²SCAN": {"forms": 36, "paths": 23, "further_tops_looked_at": 9}}, "forms": [{"form": "A", "Cu": {"height_A": 0.75, "neighbours_A": {"Al": [2.34, 2.76, 2.89, 3.11], "Ru": [2.55, 2.55, 2.62, 2.62, 2.75, 2.75, 3.17, 3.18]}, "next_atom_beyond_those_A": 3.58, "Voronoi_volume_A3": 14.7, "from_the_nearest_Ru_site_A": 0.07}, "emptiest_Ru_site_before_it_was_emptied": {"height_A": 1.61, "neighbours_A": {"Al": [2.46, 2.46, 2.56, 2.56, 2.62, 2.62], "Ru": [2.61, 2.61, 2.85, 2.87, 2.98, 2.98]}, "next_atom_beyond_those_A": 3.25, "Voronoi_volume_A3": 13.2}, "nearest_atom_to_that_site_now_A": 2.33, "Cu_to_that_A": 4.99, "over_the_lowest_form_eV": {"r²SCAN": 0.0}}, {"form": "B", "Cu": {"height_A": 1.65, "neighbours_A": {"Al": [2.46, 2.48, 2.52, 2.54, 2.66, 2.66, 2.67, 2.68], "Ru": [2.71, 2.82, 2.94]}, "next_atom_beyond_those_A": 3.27, "Voronoi_volume_A3": 13.4, "from_the_nearest_Ru_site_A": 0.14}, "emptiest_Ru_site_before_it_was_emptied": {"height_A": 1.51, "neighbours_A": {"Al": [2.42, 2.42, 2.58, 2.58, 2.59, 2.59, 2.63, 2.63], "Ru": [2.88, 2.98, 2.98, 2.98]}, "next_atom_beyond_those_A": 3.24, "Voronoi_volume_A3": 13.2}, "nearest_atom_to_that_site_now_A": 2.24, "Cu_to_that_A": 3.0, "over_the_lowest_form_eV": {"r²SCAN": 0.58}}, {"form": "C", "Cu": {"height_A": 2.96, "neighbours_A": {"Ru": [2.52, 2.59, 2.78, 2.79, 2.91, 2.92], "Al": [2.56, 2.57, 2.58, 2.59, 2.65, 2.65]}, "next_atom_beyond_those_A": 3.76, "Voronoi_volume_A3": 13.4, "from_the_nearest_Ru_site_A": 0.22, "moment_muB": -0.0}, "emptiest_Ru_site_before_it_was_emptied": {"height_A": 2.75, "neighbours_A": {"Ru": [2.56, 2.56, 2.85, 2.9, 2.98, 2.98, 3.04], "Al": [2.59, 2.59, 2.61, 2.61, 2.67, 2.67]}, "next_atom_beyond_those_A": 3.63, "Voronoi_volume_A3": 13.6}, "nearest_atom_to_that_site_now_A": 2.19, "Cu_to_that_A": 3.02, "over_the_lowest_form_eV": {"r²SCAN": 0.71}}, {"form": "D", "Cu": {"height_A": 1.69, "neighbours_A": {"Al": [2.49, 2.51, 2.51, 2.52, 2.66, 2.66, 2.68, 2.75], "Ru": [2.73, 2.81, 2.9, 2.96]}, "next_atom_beyond_those_A": 3.38, "Voronoi_volume_A3": 13.4, "from_the_nearest_Ru_site_A": 0.18}, "emptiest_Ru_site_before_it_was_emptied": {"height_A": 2.83, "neighbours_A": {"Al": [2.47, 2.47, 2.54, 2.54, 2.6, 2.6, 2.61, 2.61]}, "next_atom_beyond_those_A": 2.93, "Voronoi_volume_A3": 13.0}, "nearest_atom_to_that_site_now_A": 2.31, "Cu_to_that_A": 4.13, "over_the_lowest_form_eV": {"r²SCAN": 0.94}}, {"form": "E", "Cu": {"height_A": 4.12, "neighbours_A": {"Al": [2.58, 2.58, 2.59, 2.62, 2.63, 2.66, 2.79], "Ru": [2.64, 2.89, 2.92, 2.96, 2.97, 2.97]}, "next_atom_beyond_those_A": 4.15, "Voronoi_volume_A3": 14.1, "from_the_nearest_Ru_site_A": 0.11, "moment_muB": 0.0}, "antisites": ["Al on Ru, 5.0 Å from the empty site", "Ru on Al, 2.6 Å from the empty site"], "element_of_the_empty_site": "Ru", "emptiest_Ru_site_before_it_was_emptied": {"height_A": 1.51, "neighbours_A": {"Al": [2.42, 2.42, 2.58, 2.58, 2.59, 2.59, 2.63, 2.63], "Ru": [2.88, 2.98, 2.98, 2.98]}, "next_atom_beyond_those_A": 3.24, "Voronoi_volume_A3": 13.2}, "nearest_atom_to_that_site_now_A": 2.25, "Cu_to_that_A": 2.97, "host_atoms_well_off_their_sites": 2, "over_the_lowest_form_eV": {"r²SCAN": 1.04}}, {"form": "F", "Cu": {"height_A": 1.69, "neighbours_A": {"Al": [2.5, 2.5, 2.5, 2.51, 2.62, 2.66, 2.66], "Ru": [2.66, 2.78, 2.88, 2.98]}, "next_atom_beyond_those_A": 3.51, "Voronoi_volume_A3": 13.9, "from_the_nearest_Ru_site_A": 0.2, "moment_muB": 0.0}, "antisites": ["Al on Ru, 4.8 Å from the empty site", "Ru on Al, 2.7 Å from the empty site"], "element_of_the_empty_site": "Ru", "emptiest_Ru_site_before_it_was_emptied": {"height_A": 0.77, "neighbours_A": {"Al": [2.43, 2.78, 2.79, 3.12], "Ru": [2.56, 2.56, 2.61, 2.61, 2.94, 2.94, 2.98, 2.98]}, "next_atom_beyond_those_A": 3.57, "Voronoi_volume_A3": 15.0}, "nearest_atom_to_that_site_now_A": 0.17, "Cu_to_that_A": 5.08, "host_atoms_well_off_their_sites": 2, "over_the_lowest_form_eV": {"r²SCAN": 1.7}}], "main_hops": [{"hop": 1, "between_forms": ["C", "C"], "atoms_that_move_A": [["Cu", 3.04]], "Cu_at_the_top": {"height_A": 3.17, "neighbours_A": {"Al": [2.19, 2.33, 2.36], "Ru": [2.41]}, "next_atom_beyond_those_A": 2.98, "Voronoi_volume_A3": 16.1}, "top_over_its_two_ends_eV": {"r²SCAN": [1.66, 1.66]}, "top_over_the_lowest_form_eV": {"r²SCAN": 2.37}}, {"hop": 2, "between_forms": ["F", "E"], "atoms_that_move_A": [["Cu", 2.84]], "Cu_at_the_top": {"height_A": 2.59, "neighbours_A": {"Al": [2.31, 2.32, 2.59], "Ru": [2.46]}, "next_atom_beyond_those_A": 2.87, "Voronoi_volume_A3": 17.0, "moment_muB": 0.01}, "top_over_its_two_ends_eV": {"r²SCAN": [0.93, 1.59]}, "top_over_the_lowest_form_eV": {"r²SCAN": 2.62}}, {"hop": 3, "between_forms": ["one that isn't listed", "one that isn't listed"], "atoms_that_move_A": [["Ru", 2.9]], "Ru_at_the_top": {"height_A": 1.78, "neighbours_A": {"Al": [2.26, 2.28, 2.37, 2.41]}, "next_atom_beyond_those_A": 2.95, "Voronoi_volume_A3": 16.5}, "top_over_the_lowest_form_eV": {"r²SCAN": 2.98}}, {"hop": 4, "between_forms": ["one that isn't listed", "one that isn't listed"], "atoms_that_move_A": [["Ru", 2.91]], "Ru_at_the_top": {"height_A": 2.07, "neighbours_A": {"Al": [2.38, 2.41, 2.42, 2.44]}, "next_atom_beyond_those_A": 3.12, "Voronoi_volume_A3": 17.5}, "top_over_the_lowest_form_eV": {"r²SCAN": 3.01}}, {"hop": 5, "between_forms": ["D", "B"], "atoms_that_move_A": [["Ru", 2.91]], "Ru_at_the_top": {"height_A": 2.07, "neighbours_A": {"Al": [2.36, 2.38, 2.41, 2.44]}, "next_atom_beyond_those_A": 3.13, "Voronoi_volume_A3": 17.3}, "top_over_its_two_ends_eV": {"r²SCAN": [2.14, 2.51]}, "top_over_the_lowest_form_eV": {"r²SCAN": 3.08}}], "lowest_route_along_[001]": {"hops_in_a_repeat": 5, "repeat_A": {"[001]": 2.98, "[1-20]": 0.0}, "highest_hop": 1, "migration_barrier_eV": {"r²SCAN": 2.37, "PBEsol": 2.42, "RPBE": 2.18}}, "lowest_route_along_[1-20]": {"hops_in_a_repeat": 43, "repeat_A": {"[001]": 0.0, "[1-20]": 13.34}, "highest_hop": 5, "migration_barrier_eV": {"r²SCAN": 3.08, "PBEsol": 2.96, "RPBE": 2.81}}}], "result": {"in the perfect crystal": {"migration_barrier_eV": {"r²SCAN": 2.27, "PBEsol": 2.35, "RPBE": 2.11}}, "along [001]": {"migration_barrier_eV": {"r²SCAN": 2.37, "PBEsol": 2.42, "RPBE": 2.18}}, "along [1-20]": {"migration_barrier_eV": {"r²SCAN": 3.08, "PBEsol": 2.96, "RPBE": 2.81}}, "segregation_energy_eV_negative_if_bound": {"r²SCAN": -0.58, "PBEsol": -0.6, "RPBE": -0.54}, "easiest_top_over_the_lowest_state_in_the_perfect_crystal_eV": {"r²SCAN": 1.79, "PBEsol": 1.81, "RPBE": 1.64}, "easiest_direction_less_the_perfect_crystal_eV": {"r²SCAN": 0.1, "PBEsol": 0.07, "RPBE": 0.06}, "agreement": "The methods agree on the sign. In r²SCAN, PBEsol and RPBE the migration barrier is higher along the boundary. They span 0.04 eV, or 40% of the largest.", "with_the_segregation_energy_counted": {"about": "That difference plus the segregation energy is the change in the activation energy of the flux that this defect carries, while it's dilute and in equilibrium with the perfect crystal. A strongly bound one soon fills its sites, and then gains less. Another defect may carry more.", "easiest_direction_less_the_perfect_crystal_eV": {"r²SCAN": -0.48, "PBEsol": -0.53, "RPBE": -0.48}, "agreement": "The methods agree on the sign. In r²SCAN, PBEsol and RPBE that flux has a lower activation energy along the boundary. They span 0.05 eV, or 9% of the largest."}, "log10_rates": {"about": "The common logarithm of (kT/h) exp(−E/kT), per second, with that migration barrier as E. The prefactor is assumed, and entropies and correlation are left out, so it may be off by a few powers of ten. It's for a defect that is already there.", "at_100_C": {"easiest direction": {"r²SCAN": -19.1, "PBEsol": -19.8, "RPBE": -16.6, "spread": 3.2}, "perfect crystal": {"r²SCAN": -17.8, "PBEsol": -18.8, "RPBE": -15.6, "spread": 3.2}}, "at_400_C": {"easiest direction": {"r²SCAN": -4.6, "PBEsol": -5.0, "RPBE": -3.2, "spread": 1.8}, "perfect crystal": {"r²SCAN": -3.8, "PBEsol": -4.4, "RPBE": -2.7, "spread": 1.7}}}}, "structures": {"of": "Cu in place of Ru, with one Ru vacancy, at the boundary, relaxed in r²SCAN", "cell_A": [[8.9491, 0.0, 0.0], [0.0, 13.3405, 0.0], [0.0, 0.0, 23.1187]], "boundary_at_z_A": 11.56, "symbols": "Al Al Al Al Al Al Al Al Al Al Al Al Al Al Al Al Al Al Ru Ru Ru Ru Ru Ru Ru Ru Ru Ru Ru Ru Ru Ru Ru Ru Ru Ru Al Al Al Al Al Al Al Al Al Al Al Al Al Al Al Al Al Al Al Al Al Al Al Al Al Al Al Al Al Al Al Al Al Al Al Al Al Al Al Al Al Al Al Al Al Al Al Al Al Al Al Al Al Al Al Al Al Al Al Al Al Al Al Al Al Al Al Al Al Al Al Al Al Al Al Al Al Al Al Al Al Al Al Al Ru Ru Ru Ru Ru Ru Ru Ru Ru Ru Ru Ru Ru Ru Ru Ru Ru Ru Ru Ru Ru Ru Ru Ru Ru Ru Ru Ru Ru Ru Ru Ru Ru Ru Ru Ru Ru Ru Ru Ru Ru Ru Ru Ru Ru Ru Ru Ru Ru Ru Ru Ru Ru Ru Ru Ru Ru Ru Ru Ru Ru Ru Ru Ru Ru Ru Ru Ru Ru Ru Ru Ru Ru Ru Ru Ru Ru Ru Ru Ru Ru Ru Cu", "lowest_form_A": [[1.49, 8.79, 0.24], [1.49, 2.02, 0.32], [1.49, 5.8, 1.63], [1.49, 12.46, 1.63], [1.49, 3.63, 21.25], [1.49, 12.79, 22.15], [4.47, 8.79, 0.24], [4.47, 2.02, 0.32], [4.47, 5.8, 1.63], [4.47, 12.46, 1.63], [4.47, 3.63, 21.25], [4.47, 12.79, 22.15], [7.46, 8.79, 0.24], [7.46, 2.02, 0.32], [7.46, 5.8, 1.63], [7.46, 12.46, 1.63], [7.46, 3.63, 21.25], [7.46, 12.79, 22.15], [0.0, 10.87, 0.19], [0.0, 4.01, 0.53], [0.0, 7.88, 1.98], [0.0, 8.16, 21.51], [0.0, 1.5, 21.61], [1.49, 6.19, 22.34], [2.98, 10.87, 0.19], [2.98, 4.01, 0.53], [2.98, 7.88, 1.98], [2.98, 8.16, 21.51], [2.98, 1.5, 21.61], [4.47, 6.19, 22.34], [5.97, 10.87, 0.19], [5.97, 4.01, 0.53], [5.97, 7.88, 1.98], [5.97, 8.16, 21.51], [5.97, 1.5, 21.61], [7.46, 6.19, 22.34], [1.49, 3.23, 2.72], [1.49, 9.86, 2.74], [1.49, 7.2, 4.08], [1.49, 0.51, 4.1], [1.49, 4.48, 5.48], [1.49, 11.13, 5.51], [1.49, 1.86, 6.72], [1.49, 8.51, 6.76], [1.49, 5.86, 8.01], [1.49, 12.5, 8.04], [1.49, 3.1, 9.48], [1.49, 9.71, 9.6], [1.49, 0.56, 10.61], [1.49, 4.51, 11.82], [1.49, 11.25, 11.86], [1.49, 7.48, 13.13], [1.49, 0.86, 13.19], [1.49, 10.07, 14.25], [1.49, 3.45, 14.27], [1.49, 6.11, 15.58], [1.49, 12.82, 15.65], [1.49, 8.86, 16.98], [1.49, 2.22, 17.08], [1.49, 11.5, 18.25], [1.49, 4.83, 18.24], [1.49, 7.51, 19.52], [1.49, 0.85, 19.59], [1.49, 10.25, 21.01], [4.47, 3.23, 2.72], [4.48, 9.86, 2.75], [4.48, 7.21, 4.08], [4.47, 0.51, 4.1], [4.47, 4.5, 5.46], [4.48, 11.13, 5.52], [4.46, 1.83, 6.72], [4.44, 8.52, 6.74], [4.5, 5.82, 8.06], [4.48, 12.52, 8.04], [4.45, 3.12, 9.48], [4.47, 9.75, 9.64], [4.47, 0.55, 10.6], [4.58, 4.56, 11.71], [4.46, 11.29, 11.87], [4.48, 7.52, 13.14], [4.46, 0.84, 13.19], [4.48, 10.09, 14.25], [4.49, 3.44, 14.24], [4.47, 6.12, 15.59], [4.48, 12.82, 15.64], [4.47, 8.86, 16.99], [4.48, 2.21, 17.07], [4.47, 11.5, 18.25], [4.48, 4.83, 18.24], [4.47, 7.51, 19.51], [4.47, 0.85, 19.59], [4.47, 10.25, 21.01], [7.46, 3.23, 2.72], [7.46, 9.86, 2.75], [7.45, 7.21, 4.08], [7.46, 0.51, 4.1], [7.47, 4.5, 5.46], [7.46, 11.13, 5.52], [7.48, 1.83, 6.72], [7.49, 8.52, 6.74], [7.44, 5.82, 8.06], [7.45, 12.52, 8.04], [7.48, 3.11, 9.48], [7.46, 9.75, 9.64], [7.47, 0.55, 10.59], [7.35, 4.56, 11.71], [7.47, 11.29, 11.87], [7.45, 7.52, 13.14], [7.47, 0.84, 13.19], [7.45, 10.09, 14.25], [7.45, 3.44, 14.24], [7.46, 6.12, 15.59], [7.46, 12.82, 15.64], [7.46, 8.86, 16.99], [7.46, 2.21, 17.07], [7.46, 11.5, 18.25], [7.46, 4.83, 18.24], [7.46, 7.51, 19.51], [7.46, 0.85, 19.59], [7.46, 10.25, 21.01], [0.0, 1.18, 2.06], [0.0, 11.8, 3.46], [0.0, 5.18, 3.48], [0.0, 2.51, 4.72], [0.0, 9.17, 4.74], [-0.01, 6.52, 6.09], [0.0, 13.16, 6.08], [-0.02, 3.83, 7.47], [-0.0, 10.45, 7.53], [0.01, 1.18, 8.74], [-0.05, 7.78, 8.86], [0.02, 5.21, 10.01], [0.01, 11.85, 10.05], [-0.02, 2.48, 11.77], [-0.02, 9.23, 11.92], [-0.02, 5.41, 13.5], [0.01, 12.12, 13.6], [0.0, 1.52, 15.02], [0.0, 8.14, 14.98], [0.0, 10.82, 16.25], [-0.0, 4.15, 16.25], [0.0, 6.82, 17.59], [-0.0, 0.19, 17.63], [0.0, 9.53, 18.98], [0.0, 2.93, 19.1], [0.0, 12.17, 20.28], [0.0, 5.55, 20.36], [2.98, 1.18, 2.06], [2.98, 11.8, 3.46], [2.98, 5.18, 3.48], [2.98, 2.51, 4.72], [2.98, 9.17, 4.74], [2.99, 6.52, 6.09], [2.98, 13.16, 6.08], [3.0, 3.83, 7.47], [2.98, 10.45, 7.53], [2.98, 1.18, 8.74], [3.03, 7.78, 8.86], [2.97, 5.21, 10.01], [2.98, 11.85, 10.05], [4.66, 7.01, 10.75], [3.0, 2.48, 11.77], [3.01, 9.23, 11.92], [3.01, 5.41, 13.5], [2.97, 12.12, 13.6], [2.98, 1.52, 15.02], [2.98, 8.14, 14.98], [2.98, 10.82, 16.25], [2.99, 4.15, 16.25], [2.98, 6.82, 17.59], [2.98, 0.19, 17.63], [2.98, 9.53, 18.98], [2.98, 2.93, 19.1], [2.98, 12.17, 20.28], [2.98, 5.55, 20.36], [5.97, 1.18, 2.07], [5.97, 11.8, 3.46], [5.97, 5.18, 3.48], [5.97, 2.51, 4.73], [5.97, 9.17, 4.74], [5.97, 6.52, 6.13], [5.97, 13.16, 6.08], [5.97, 3.8, 7.44], [5.97, 10.43, 7.54], [5.97, 1.23, 8.74], [5.97, 7.84, 8.8], [5.97, 11.86, 10.05], [7.27, 7.01, 10.76], [5.97, 2.42, 11.78], [5.97, 9.32, 12.05], [5.97, 5.46, 13.49], [5.97, 12.14, 13.59], [5.97, 1.52, 15.01], [5.97, 8.15, 15.0], [5.97, 10.82, 16.25], [5.97, 4.15, 16.25], [5.97, 6.82, 17.59], [5.97, 0.19, 17.63], [5.97, 9.53, 18.98], [5.97, 2.93, 19.11], [5.97, 12.16, 20.28], [5.97, 5.55, 20.36], [1.49, 7.22, 10.81]], "top_of_the_easiest_route_A": [[1.49, 8.79, 0.24], [1.49, 2.02, 0.32], [1.49, 5.8, 1.63], [1.49, 12.46, 1.63], [1.49, 3.63, 21.25], [1.49, 12.79, 22.15], [4.47, 8.79, 0.24], [4.47, 2.02, 0.32], [4.47, 5.8, 1.63], [4.47, 12.46, 1.63], [4.47, 3.63, 21.25], [4.47, 12.79, 22.15], [7.46, 8.79, 0.24], [7.46, 2.02, 0.32], [7.46, 5.8, 1.63], [7.46, 12.46, 1.63], [7.46, 3.63, 21.25], [7.46, 12.79, 22.15], [0.0, 10.87, 0.19], [0.0, 4.01, 0.53], [0.0, 7.88, 1.98], [0.0, 8.16, 21.51], [0.0, 1.5, 21.61], [1.49, 6.19, 22.34], [2.98, 10.87, 0.19], [2.98, 4.01, 0.53], [2.98, 7.88, 1.98], [2.98, 8.16, 21.51], [2.98, 1.5, 21.61], [4.47, 6.19, 22.34], [5.97, 10.87, 0.19], [5.97, 4.01, 0.53], [5.97, 7.88, 1.98], [5.97, 8.16, 21.51], [5.97, 1.5, 21.61], [7.46, 6.19, 22.34], [1.49, 3.24, 2.73], [1.49, 9.89, 2.68], [1.49, 7.22, 4.04], [1.49, 0.51, 4.11], [1.49, 4.47, 5.48], [1.49, 11.17, 5.45], [1.49, 1.83, 6.72], [1.49, 8.65, 6.32], [1.49, 5.61, 8.02], [1.49, 12.5, 8.06], [1.49, 3.09, 9.48], [1.49, 9.81, 9.78], [1.49, 0.57, 10.6], [1.49, 4.49, 11.86], [1.49, 11.33, 11.92], [1.49, 7.44, 13.14], [1.49, 0.81, 13.2], [1.49, 10.06, 14.29], [1.49, 3.4, 14.32], [1.49, 6.12, 15.63], [1.49, 12.78, 15.67], [1.49, 8.82, 16.95], [1.49, 2.19, 17.09], [1.49, 11.48, 18.25], [1.49, 4.82, 18.26], [1.49, 7.5, 19.52], [1.49, 0.84, 19.6], [1.49, 10.24, 21.0], [4.47, 3.23, 2.73], [4.51, 9.9, 2.67], [4.49, 7.19, 4.1], [4.48, 0.51, 4.11], [4.48, 4.51, 5.48], [4.48, 11.14, 5.51], [4.49, 1.83, 6.72], [4.47, 8.54, 6.68], [4.44, 5.85, 8.05], [4.47, 12.48, 8.06], [4.51, 3.14, 9.51], [4.45, 9.84, 9.6], [4.48, 0.57, 10.6], [4.49, 4.53, 11.85], [4.49, 11.3, 11.89], [4.52, 7.39, 13.0], [4.48, 0.82, 13.2], [4.48, 10.04, 14.25], [4.46, 3.39, 14.31], [4.48, 6.11, 15.63], [4.48, 12.79, 15.68], [4.48, 8.82, 16.95], [4.47, 2.19, 17.09], [4.48, 11.48, 18.26], [4.47, 4.82, 18.26], [4.47, 7.5, 19.52], [4.47, 0.84, 19.6], [4.47, 10.24, 21.0], [7.46, 3.23, 2.73], [7.43, 9.9, 2.67], [7.44, 7.19, 4.1], [7.46, 0.51, 4.11], [7.45, 4.51, 5.48], [7.45, 11.14, 5.51], [7.44, 1.83, 6.72], [7.46, 8.54, 6.68], [7.49, 5.85, 8.06], [7.46, 12.48, 8.06], [7.42, 3.14, 9.51], [7.49, 9.84, 9.6], [7.46, 0.57, 10.6], [7.44, 4.53, 11.85], [7.45, 11.3, 11.89], [7.41, 7.39, 13.0], [7.45, 0.82, 13.2], [7.45, 10.04, 14.25], [7.47, 3.39, 14.31], [7.46, 6.11, 15.63], [7.46, 12.79, 15.68], [7.45, 8.82, 16.95], [7.46, 2.19, 17.09], [7.46, 11.48, 18.26], [7.46, 4.82, 18.26], [7.46, 7.5, 19.52], [7.46, 0.84, 19.6], [7.46, 10.24, 21.0], [-0.0, 1.18, 2.06], [-0.0, 11.82, 3.45], [-0.0, 5.19, 3.49], [-0.0, 2.51, 4.73], [-0.06, 9.21, 4.62], [0.04, 6.56, 6.13], [-0.0, 13.15, 6.1], [-0.04, 3.79, 7.47], [0.05, 10.39, 7.52], [-0.01, 1.19, 8.74], [0.01, 5.19, 10.05], [0.0, 11.86, 10.08], [1.49, 7.28, 10.71], [-0.0, 2.44, 11.79], [0.0, 9.28, 12.05], [-0.0, 5.38, 13.58], [-0.01, 12.11, 13.64], [0.0, 1.48, 15.04], [-0.02, 8.1, 14.94], [-0.01, 10.79, 16.26], [-0.0, 4.13, 16.29], [-0.0, 6.8, 17.61], [0.0, 0.16, 17.65], [0.0, 9.51, 18.97], [0.0, 2.92, 19.11], [0.0, 12.15, 20.29], [0.0, 5.54, 20.36], [2.98, 1.18, 2.06], [2.99, 11.82, 3.45], [2.99, 5.19, 3.49], [2.99, 2.51, 4.73], [3.04, 9.21, 4.62], [2.94, 6.56, 6.13], [2.99, 13.15, 6.1], [3.02, 3.79, 7.47], [2.94, 10.39, 7.52], [2.99, 1.19, 8.74], [2.97, 5.19, 10.05], [2.98, 11.86, 10.08], [4.07, 7.39, 10.5], [2.98, 2.44, 11.8], [2.98, 9.28, 12.05], [2.98, 5.38, 13.58], [2.99, 12.11, 13.64], [2.98, 1.48, 15.04], [3.0, 8.1, 14.94], [2.99, 10.79, 16.26], [2.98, 4.13, 16.29], [2.98, 6.8, 17.61], [2.98, 0.16, 17.65], [2.98, 9.51, 18.97], [2.98, 2.92, 19.11], [2.98, 12.16, 20.29], [2.98, 5.54, 20.36], [5.97, 1.18, 2.07], [5.97, 11.82, 3.46], [5.97, 5.19, 3.48], [5.97, 2.52, 4.73], [5.97, 9.19, 4.7], [5.97, 6.56, 6.17], [5.97, 13.15, 6.1], [5.97, 3.85, 7.5], [5.97, 10.4, 7.54], [5.97, 1.2, 8.75], [5.97, 7.86, 8.97], [5.96, 5.34, 10.07], [5.97, 11.89, 10.07], [7.86, 7.38, 10.51], [5.96, 2.45, 11.8], [5.97, 9.27, 11.95], [5.96, 5.34, 13.62], [5.96, 12.11, 13.63], [5.96, 1.48, 15.04], [5.96, 8.09, 14.91], [5.97, 10.79, 16.25], [5.97, 4.12, 16.3], [5.97, 6.8, 17.61], [5.97, 0.16, 17.65], [5.97, 9.51, 18.97], [5.97, 2.92, 19.11], [5.97, 12.15, 20.29], [5.97, 5.54, 20.36], [1.49, 7.94, 8.39]]}, "notes_on_the_results": {"doubts": ["For Cu in place of Ru, with one Ru vacancy, at the boundary: its route along [1-20] passes a form with an atom on another element's site, and such routes weren't sought systematically."]}, "run_times": ["search for forms and paths on the learned potential PET-MAD (203 atoms): 6,364 s on 16 vCPUs (AMD EPYC).", "r²SCAN relaxations of forms, paths and saddles in the DFT code, 17 runs (203 atoms): 12 to 123 s each on one H100.", "force constants on the learned potential PET-MAD, from which DFT's optimiser starts, 13 runs (203 atoms): 54 to 546 s each on 8 vCPUs (AMD EPYC, Intel Xeon).", "search for forms and paths on the learned potential PET-MAD, 13 runs (127 to 203 atoms): 3 to 1,192 s each on 8 vCPUs (AMD EPYC, Intel Xeon).", "r²SCAN single point, with a search for lower electronic states, in the DFT code, 21 runs (127 to 432 atoms): 33 to 190 s each on one H100.", "PBEsol stresses of the perfect crystal, for its lattice, in the DFT code (2 atoms): 5 s on 16 vCPUs (AMD EPYC).", "PBEsol single point, with a search for lower electronic states, in the DFT code, 7 runs (127 to 203 atoms): 19 to 30 s each on one H100.", "RPBE stresses of the perfect crystal, for its lattice, in the DFT code (2 atoms): 5 s on 16 vCPUs (AMD EPYC).", "RPBE single point, with a search for lower electronic states, in the DFT code, 7 runs (127 to 203 atoms): 19 to 28 s each on one H100.", "r²SCAN single point, with a search for lower electronic states, in the DFT code, 2 runs (128 to 204 atoms): 28 to 44 s each on one H200.", "PBEsol single point, with a search for lower electronic states, in the DFT code, 2 runs (128 to 204 atoms): 17 to 28 s each on one H200.", "RPBE single point, with a search for lower electronic states, in the DFT code, 2 runs (128 to 204 atoms): 17 to 23 s each on one H200.", "r²SCAN relaxations of forms, paths and saddles in the DFT code, 10 runs (127 atoms): 204 to 575 s each on 8 vCPUs (AMD EPYC, AMD EPYC 9755).", "r²SCAN relaxation (127 atoms): 112 s on 8 vCPUs (AMD EPYC).", "r²SCAN relaxation (431 atoms): 20 s on one H100."]}